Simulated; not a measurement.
{"formula": "Y8RuZn2", "space_group": "C2/m", "property": "Mössbauer parameters", "of": {"nucleus": "99Ru"}, "method": {"name": "r²SCAN", "program": "dft", "known_error": "In our tests its isomer shifts missed 11 measured ones by 0.06 mm/s on average, of a range of 1.9."}, "notes": ["The parameters are for atoms at rest. Velocities are for the γ ray of 89.4 keV. The coupling is eQVzz, for the excited level's tabulated quadrupole moment Q of +231 mb (Stone, IAEA, INDC(NDS)-0833, 2021).", "The hyperfine field rests on the calculated magnetic order, leaves out its orbital and dipolar parts, which can be as large, and isn't given as a value. In our tests on two oxides, with parallel spins, it was 0.9 and 2.9 times the measured one.", "The isomer shift is against Ru metal, from the density at the nucleus by a straight line that is fitted to the measured shifts of 11 sites. Four of those are complex ions, which we calculated in salts of our own choice. We haven't compared this nucleus's calculated couplings with measured ones.", "The gradients are those of the magnetic state, whose order, uneven filling of the orbitals or slight distortion can give a site a gradient or an asymmetry that the structure's symmetry forbids.", "Where the asymmetry is near 1, the signs and Vzz's axis say little."], "caution": "The crystal's structure or ground state is in some doubt; see the notes after the results.", "structure": {"cell": {"a": 17.595, "b": 5.182, "c": 6.756, "beta": 108.31}, "sites": [["Y", "4i", 0.0889, 0, 0.4334], ["Y", "4i", 0.1613, 0, 0.9688], ["Y", "4i", 0.3024, 0, 0.685], ["Y", "4i", 0.4725, 0, 0.2072], ["Ru", "2a", 0, 0, 0], ["Zn", "4i", 0.3168, 0, 0.2796]], "relaxed_in": "r²SCAN", "starting_structure": "a calculated one from the Alexandria database"}, "values": {"sites": {"Ru": {"isomer_shift_mm_per_s": 0.09, "quadrupole_coupling_mm_per_s": -0.43, "Vzz_1e21_V_per_m2": -5.57, "asymmetry": 0.86, "Vzz_axis": "along b", "contact_hyperfine_field_T": null}}}, "ground_state": {"method": "r²SCAN", "program": "dft", "energy_above_hull_meV_per_atom": 38, "magnetic_order": "ferromagnetic", "kind_of_order_is_decided_in_this_method": false}, "notes_on_the_results": {"notes": ["At Ru the calculation gives a contact hyperfine field of +7.1 T, counted as positive along the crystal's net spin moment.", "By Löwdin's projections, Ru's d orbitals hold 7.53 electrons, and dxy + dx²−y² − (dxz + dyz)/2 − dz² is −0.06, with z along the axis of Vzz. These counts move charge from anions to cations, so they compare only between sites with like neighbours, and to about 0.03 electron. A positive imbalance makes Vzz more positive, but uneven p orbitals, which aren't counted, often outweigh it.", "The remaining notes are on the crystal's structure and ground state.", "The magnetic order is undecided, since a rougher run with opposed spins, which are slight within the atomic spheres, ended near or below parallel spins and wasn't followed up. DFT often gives a metal weak moments that the real one lacks, so this one's may not be real."]}, "run_times": {"this_property": ["r²SCAN single point with electric field gradients, 2 runs (11 atoms, spin-polarised): 43 s (320 k-points) and 1.9 min (768 k-points) on 16 vCPUs (AMD EPYC).", "r²SCAN single point (11 atoms, 320 k-points, spin-polarised): 57 s on 16 vCPUs (AMD EPYC).", "Together these used 57 vCPU-minutes."]}}